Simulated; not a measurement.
{"series": "the dangling bonds of one stack, in a stack of HfO₂ on Ge(001)", "what_changes": "its site", "about": "These values are gathered from the members' own records, and the series may have further members that aren't given here. A pair of members is compared in the methods that have both. The methods disagree on it if two put it in opposite orders, each by more than any stated margin, and it's otherwise too close to tell if one is within that margin. Signs are counted likewise. A percentage is null where the mean size is within the margin. Agreement between methods doesn't show that they're right.", "quantities": [{"quantity": "the level +1/0, in eV over the valence edge of Ge", "methods_and_checks": ["Plane-wave PAW DFT, with waves that fade out about a cutoff of 510 eV and end at 561, the one k-point (¼, ¼, ¼) and 0.01 eV of Gaussian smearing. The meta-GGA r²SCAN and the screened hybrid HSE06 each relaxed all the atoms, at a fixed lattice. Each cell is a periodic stack of 200 to 350 atoms or so, and a charge's images are corrected for in a model of layered dielectrics. Each charge has the lowest form that a search found near that site with the charge kept at the defect. Where a level lies outside the stack's gap, one of its charges is only metastable, and may lie several eV over a form that gives its carrier to the bands. A layer's band edges are calculated apart, in the same functional on a k-mesh, and lined up by the potential at its inner atoms. They are the bulk material's, and lack a thin layer's confinement, though a monolayer's are those of the lone sheet. A crystal's have r²SCAN's shift from spin–orbit coupling, which nothing else has, and a glass's lie in the tails of its bands. Against 10 measured levels of dangling bonds at Si and SiC under SiO₂, HSE06 was 0.58 eV off on average (28% of the gap). That failed our check, as it did no better between like cases than predicting no change. On Si its +1/0 levels were on average 0.31 eV too low (28%), and its 0/−1 levels 0.13 eV too high (12%). On SiC those of a C adatom over a second-layer C, which may not be the measured centre, were 2.01 eV too high (62%). Against 46 measured levels of main-group defects in bulk crystals, placed in the middle of such stacks' channels, HSE06 gave a value for 43, and was 0.13 eV off on average (7% of the gap). That missed our marks, but beat predicting no change between like cases. Against 24 measured levels of transition metals placed likewise, HSE06 was 0.18 eV off on average (13% of the gap). That passed our check. Against 9 measured levels in insulators, which are less surely assigned, HSE06 gave a value for 7, and was 0.54 eV off on average (8% of the insulator's calculated gap), mostly too low. That missed our marks, but beat predicting no change between like cases. Against 36 measured valence offsets at insulators, HSE06 was 0.73 eV off on average (36% of their size), mostly too low. That missed our marks, but beat predicting no change between like cases. HSE06's isotropic hyperfine couplings were a median of 22% from 9 measured ones. That missed our marks, but beat predicting no change between like cases."], "members": [{"member": "a dangling bond on Ge, backed by three Ge, 0.4 Å into the Ge from interface 1, the upper (001) face of Ge under HfO₂ (at H94)", "note": "In r²SCAN charge +1 lies 1.03 eV lower, by its relaxation alone, once the defect has moved to a site nearby, which isn't counted here. In charge −1 the atoms ended in different forms in HSE06 and r²SCAN, so part of their difference is one of structure.", "HSE06": -0.27, "HISS": -0.1, "TASK": -0.35, "r²SCAN": -0.53}, {"member": "a dangling bond on Ge, backed by three Ge, 0.6 Å into the Ge from interface 2, the lower (001) face of Ge under HfO₂ (at H107)", "HSE06": -0.29, "HISS": -0.16, "TASK": -0.54, "r²SCAN": -0.5}, {"member": "a dangling bond on Ge, backed by two Ge and one O, 0.3 Å into the Ge from interface 2, the lower (001) face of Ge under HfO₂ (at H105)", "HSE06": -0.26, "HISS": -0.14, "TASK": -0.39, "r²SCAN": -0.43}], "agreement": {"margin": 0.05, "HISS against HSE06": {"on_each_member's_sign": {"agree": 3, "disagree": 0}, "on_each_pair's_order": {"agree": 0, "disagree": 0, "too_close_to_tell": 3}, "mean_difference": 0.14, "mean_absolute_difference_as_percent_of_the_mean_size": 51.2, "mean_absolute_difference_in_changes_between_members_as_percent_of_their_mean_size": null}, "TASK against HSE06": {"on_each_member's_sign": {"agree": 3, "disagree": 0}, "on_each_pair's_order": {"agree": 0, "disagree": 0, "too_close_to_tell": 3}, "mean_difference": -0.153, "mean_absolute_difference_as_percent_of_the_mean_size": 56.1, "mean_absolute_difference_in_changes_between_members_as_percent_of_their_mean_size": null}, "r²SCAN against HSE06": {"on_each_member's_sign": {"agree": 3, "disagree": 0}, "on_each_pair's_order": {"agree": 0, "disagree": 0, "too_close_to_tell": 3}, "mean_difference": -0.213, "mean_absolute_difference_as_percent_of_the_mean_size": 78.0, "mean_absolute_difference_in_changes_between_members_as_percent_of_their_mean_size": null}}}, {"quantity": "the level 0/−1, in eV over the valence edge of Ge", "methods_and_checks": ["Plane-wave PAW DFT, with waves that fade out about a cutoff of 510 eV and end at 561, the one k-point (¼, ¼, ¼) and 0.01 eV of Gaussian smearing. The meta-GGA r²SCAN and the screened hybrid HSE06 each relaxed all the atoms, at a fixed lattice. Each cell is a periodic stack of 200 to 350 atoms or so, and a charge's images are corrected for in a model of layered dielectrics. Each charge has the lowest form that a search found near that site with the charge kept at the defect. Where a level lies outside the stack's gap, one of its charges is only metastable, and may lie several eV over a form that gives its carrier to the bands. A layer's band edges are calculated apart, in the same functional on a k-mesh, and lined up by the potential at its inner atoms. They are the bulk material's, and lack a thin layer's confinement, though a monolayer's are those of the lone sheet. A crystal's have r²SCAN's shift from spin–orbit coupling, which nothing else has, and a glass's lie in the tails of its bands. Against 10 measured levels of dangling bonds at Si and SiC under SiO₂, HSE06 was 0.58 eV off on average (28% of the gap). That failed our check, as it did no better between like cases than predicting no change. On Si its +1/0 levels were on average 0.31 eV too low (28%), and its 0/−1 levels 0.13 eV too high (12%). On SiC those of a C adatom over a second-layer C, which may not be the measured centre, were 2.01 eV too high (62%). Against 46 measured levels of main-group defects in bulk crystals, placed in the middle of such stacks' channels, HSE06 gave a value for 43, and was 0.13 eV off on average (7% of the gap). That missed our marks, but beat predicting no change between like cases. Against 24 measured levels of transition metals placed likewise, HSE06 was 0.18 eV off on average (13% of the gap). That passed our check. Against 9 measured levels in insulators, which are less surely assigned, HSE06 gave a value for 7, and was 0.54 eV off on average (8% of the insulator's calculated gap), mostly too low. That missed our marks, but beat predicting no change between like cases. Against 36 measured valence offsets at insulators, HSE06 was 0.73 eV off on average (36% of their size), mostly too low. That missed our marks, but beat predicting no change between like cases. HSE06's isotropic hyperfine couplings were a median of 22% from 9 measured ones. That missed our marks, but beat predicting no change between like cases."], "members": [{"member": "a dangling bond on Ge, backed by three Ge, 0.4 Å into the Ge from interface 1, the upper (001) face of Ge under HfO₂ (at H94)", "note": "In r²SCAN charge +1 lies 1.03 eV lower, by its relaxation alone, once the defect has moved to a site nearby, which isn't counted here. In charge −1 the atoms ended in different forms in HSE06 and r²SCAN, so part of their difference is one of structure.", "HSE06": 0.08, "HISS": 0.35, "TASK": 0.07, "r²SCAN": -0.08}, {"member": "a dangling bond on Ge, backed by three Ge, 0.6 Å into the Ge from interface 2, the lower (001) face of Ge under HfO₂ (at H107)", "HSE06": -0.04, "HISS": 0.25, "TASK": -0.16, "r²SCAN": -0.24}, {"member": "a dangling bond on Ge, backed by two Ge and one O, 0.3 Å into the Ge from interface 2, the lower (001) face of Ge under HfO₂ (at H105)", "HSE06": 0.03, "HISS": 0.28, "TASK": 0.05, "r²SCAN": -0.15}], "agreement": {"margin": 0.05, "HISS against HSE06": {"on_each_member's_sign": {"agree": 1, "disagree": 0, "too_close_to_tell": 2}, "on_each_pair's_order": {"agree": 1, "disagree": 0, "too_close_to_tell": 2}, "mean_difference": 0.27, "mean_absolute_difference_as_percent_of_the_mean_size": null, "mean_absolute_difference_in_changes_between_members_as_percent_of_their_mean_size": 33.3}, "TASK against HSE06": {"on_each_member's_sign": {"agree": 1, "disagree": 0, "too_close_to_tell": 2}, "on_each_pair's_order": {"agree": 2, "disagree": 0, "too_close_to_tell": 1}, "mean_difference": -0.0367, "mean_absolute_difference_as_percent_of_the_mean_size": null, "mean_absolute_difference_in_changes_between_members_as_percent_of_their_mean_size": 116.7}, "r²SCAN against HSE06": {"on_each_member's_sign": {"agree": 0, "disagree": 1, "too_close_to_tell": 2}, "on_each_pair's_order": {"agree": 2, "disagree": 0, "too_close_to_tell": 1}, "mean_difference": -0.18, "mean_absolute_difference_as_percent_of_the_mean_size": null, "mean_absolute_difference_in_changes_between_members_as_percent_of_their_mean_size": 33.3}}}, {"quantity": "the formation energy of charge +1, in eV, from the site with its H, with atoms exchanged with their elements and the Fermi level at the valence edge of Ge", "methods_and_checks": ["Plane-wave PAW DFT, with waves that fade out about a cutoff of 510 eV and end at 561, the one k-point (¼, ¼, ¼) and 0.01 eV of Gaussian smearing. The meta-GGA r²SCAN and the screened hybrid HSE06 each relaxed all the atoms, at a fixed lattice. Each cell is a periodic stack of 200 to 350 atoms or so, and a charge's images are corrected for in a model of layered dielectrics. Each charge has the lowest form that a search found near that site with the charge kept at the defect. Where a level lies outside the stack's gap, one of its charges is only metastable, and may lie several eV over a form that gives its carrier to the bands. A layer's band edges are calculated apart, in the same functional on a k-mesh, and lined up by the potential at its inner atoms. They are the bulk material's, and lack a thin layer's confinement, though a monolayer's are those of the lone sheet. A crystal's have r²SCAN's shift from spin–orbit coupling, which nothing else has, and a glass's lie in the tails of its bands. Against 10 measured levels of dangling bonds at Si and SiC under SiO₂, HSE06 was 0.58 eV off on average (28% of the gap). That failed our check, as it did no better between like cases than predicting no change. On Si its +1/0 levels were on average 0.31 eV too low (28%), and its 0/−1 levels 0.13 eV too high (12%). On SiC those of a C adatom over a second-layer C, which may not be the measured centre, were 2.01 eV too high (62%). Against 46 measured levels of main-group defects in bulk crystals, placed in the middle of such stacks' channels, HSE06 gave a value for 43, and was 0.13 eV off on average (7% of the gap). That missed our marks, but beat predicting no change between like cases. Against 24 measured levels of transition metals placed likewise, HSE06 was 0.18 eV off on average (13% of the gap). That passed our check. Against 9 measured levels in insulators, which are less surely assigned, HSE06 gave a value for 7, and was 0.54 eV off on average (8% of the insulator's calculated gap), mostly too low. That missed our marks, but beat predicting no change between like cases. Against 36 measured valence offsets at insulators, HSE06 was 0.73 eV off on average (36% of their size), mostly too low. That missed our marks, but beat predicting no change between like cases. HSE06's isotropic hyperfine couplings were a median of 22% from 9 measured ones. That missed our marks, but beat predicting no change between like cases."], "members": [{"member": "a dangling bond on Ge, backed by three Ge, 0.4 Å into the Ge from interface 1, the upper (001) face of Ge under HfO₂ (at H94)", "note": "In r²SCAN charge +1 lies 1.03 eV lower, by its relaxation alone, once the defect has moved to a site nearby, which isn't counted here. In charge −1 the atoms ended in different forms in HSE06 and r²SCAN, so part of their difference is one of structure.", "HSE06": 0.78, "HISS": 0.73, "r²SCAN": 1.02}, {"member": "a dangling bond on Ge, backed by three Ge, 0.6 Å into the Ge from interface 2, the lower (001) face of Ge under HfO₂ (at H107)", "HSE06": 1.13, "HISS": 1.1, "r²SCAN": 1.3}, {"member": "a dangling bond on Ge, backed by two Ge and one O, 0.3 Å into the Ge from interface 2, the lower (001) face of Ge under HfO₂ (at H105)", "HSE06": 1.02, "HISS": 1.04, "r²SCAN": 1.14}], "agreement": {"margin": 0.05, "all methods": {"on_each_member's_sign": {"agree": 3, "disagree": 0}, "on_each_pair's_order": {"agree": 3, "disagree": 0}}, "HISS against HSE06": {"on_each_member's_sign": {"agree": 3, "disagree": 0}, "on_each_pair's_order": {"agree": 3, "disagree": 0}, "mean_difference": -0.02, "mean_absolute_difference_as_percent_of_the_mean_size": 3.4, "mean_absolute_difference_in_changes_between_members_as_percent_of_their_mean_size": 20.0}, "r²SCAN against HSE06": {"on_each_member's_sign": {"agree": 3, "disagree": 0}, "on_each_pair's_order": {"agree": 3, "disagree": 0}, "mean_difference": 0.177, "mean_absolute_difference_as_percent_of_the_mean_size": 18.1, "mean_absolute_difference_in_changes_between_members_as_percent_of_their_mean_size": 34.3}}}, {"quantity": "the formation energy of charge 0, in eV, from the site with its H, with atoms exchanged with their elements", "methods_and_checks": ["Plane-wave PAW DFT, with waves that fade out about a cutoff of 510 eV and end at 561, the one k-point (¼, ¼, ¼) and 0.01 eV of Gaussian smearing. The meta-GGA r²SCAN and the screened hybrid HSE06 each relaxed all the atoms, at a fixed lattice. Each cell is a periodic stack of 200 to 350 atoms or so, and a charge's images are corrected for in a model of layered dielectrics. Each charge has the lowest form that a search found near that site with the charge kept at the defect. Where a level lies outside the stack's gap, one of its charges is only metastable, and may lie several eV over a form that gives its carrier to the bands. A layer's band edges are calculated apart, in the same functional on a k-mesh, and lined up by the potential at its inner atoms. They are the bulk material's, and lack a thin layer's confinement, though a monolayer's are those of the lone sheet. A crystal's have r²SCAN's shift from spin–orbit coupling, which nothing else has, and a glass's lie in the tails of its bands. Against 10 measured levels of dangling bonds at Si and SiC under SiO₂, HSE06 was 0.58 eV off on average (28% of the gap). That failed our check, as it did no better between like cases than predicting no change. On Si its +1/0 levels were on average 0.31 eV too low (28%), and its 0/−1 levels 0.13 eV too high (12%). On SiC those of a C adatom over a second-layer C, which may not be the measured centre, were 2.01 eV too high (62%). Against 46 measured levels of main-group defects in bulk crystals, placed in the middle of such stacks' channels, HSE06 gave a value for 43, and was 0.13 eV off on average (7% of the gap). That missed our marks, but beat predicting no change between like cases. Against 24 measured levels of transition metals placed likewise, HSE06 was 0.18 eV off on average (13% of the gap). That passed our check. Against 9 measured levels in insulators, which are less surely assigned, HSE06 gave a value for 7, and was 0.54 eV off on average (8% of the insulator's calculated gap), mostly too low. That missed our marks, but beat predicting no change between like cases. Against 36 measured valence offsets at insulators, HSE06 was 0.73 eV off on average (36% of their size), mostly too low. That missed our marks, but beat predicting no change between like cases. HSE06's isotropic hyperfine couplings were a median of 22% from 9 measured ones. That missed our marks, but beat predicting no change between like cases."], "members": [{"member": "a dangling bond on Ge, backed by three Ge, 0.4 Å into the Ge from interface 1, the upper (001) face of Ge under HfO₂ (at H94)", "note": "In r²SCAN charge +1 lies 1.03 eV lower, by its relaxation alone, once the defect has moved to a site nearby, which isn't counted here. In charge −1 the atoms ended in different forms in HSE06 and r²SCAN, so part of their difference is one of structure.", "HSE06": 0.51, "HISS": 0.63, "r²SCAN": 0.49}, {"member": "a dangling bond on Ge, backed by three Ge, 0.6 Å into the Ge from interface 2, the lower (001) face of Ge under HfO₂ (at H107)", "HSE06": 0.84, "HISS": 0.94, "r²SCAN": 0.8}, {"member": "a dangling bond on Ge, backed by two Ge and one O, 0.3 Å into the Ge from interface 2, the lower (001) face of Ge under HfO₂ (at H105)", "HSE06": 0.76, "HISS": 0.9, "r²SCAN": 0.71}], "agreement": {"margin": 0.05, "all methods": {"on_each_member's_sign": {"agree": 3, "disagree": 0}, "on_each_pair's_order": {"agree": 2, "disagree": 0, "too_close_to_tell": 1}}, "HISS against HSE06": {"on_each_member's_sign": {"agree": 3, "disagree": 0}, "on_each_pair's_order": {"agree": 2, "disagree": 0, "too_close_to_tell": 1}, "mean_difference": 0.12, "mean_absolute_difference_as_percent_of_the_mean_size": 17.1, "mean_absolute_difference_in_changes_between_members_as_percent_of_their_mean_size": 12.1}, "r²SCAN against HSE06": {"on_each_member's_sign": {"agree": 3, "disagree": 0}, "on_each_pair's_order": {"agree": 3, "disagree": 0}, "mean_difference": -0.0367, "mean_absolute_difference_as_percent_of_the_mean_size": 5.2, "mean_absolute_difference_in_changes_between_members_as_percent_of_their_mean_size": 9.1}}}, {"quantity": "the formation energy of charge −1, in eV, from the site with its H, with atoms exchanged with their elements and the Fermi level at the valence edge of Ge", "methods_and_checks": ["Plane-wave PAW DFT, with waves that fade out about a cutoff of 510 eV and end at 561, the one k-point (¼, ¼, ¼) and 0.01 eV of Gaussian smearing. The meta-GGA r²SCAN and the screened hybrid HSE06 each relaxed all the atoms, at a fixed lattice. Each cell is a periodic stack of 200 to 350 atoms or so, and a charge's images are corrected for in a model of layered dielectrics. Each charge has the lowest form that a search found near that site with the charge kept at the defect. Where a level lies outside the stack's gap, one of its charges is only metastable, and may lie several eV over a form that gives its carrier to the bands. A layer's band edges are calculated apart, in the same functional on a k-mesh, and lined up by the potential at its inner atoms. They are the bulk material's, and lack a thin layer's confinement, though a monolayer's are those of the lone sheet. A crystal's have r²SCAN's shift from spin–orbit coupling, which nothing else has, and a glass's lie in the tails of its bands. Against 10 measured levels of dangling bonds at Si and SiC under SiO₂, HSE06 was 0.58 eV off on average (28% of the gap). That failed our check, as it did no better between like cases than predicting no change. On Si its +1/0 levels were on average 0.31 eV too low (28%), and its 0/−1 levels 0.13 eV too high (12%). On SiC those of a C adatom over a second-layer C, which may not be the measured centre, were 2.01 eV too high (62%). Against 46 measured levels of main-group defects in bulk crystals, placed in the middle of such stacks' channels, HSE06 gave a value for 43, and was 0.13 eV off on average (7% of the gap). That missed our marks, but beat predicting no change between like cases. Against 24 measured levels of transition metals placed likewise, HSE06 was 0.18 eV off on average (13% of the gap). That passed our check. Against 9 measured levels in insulators, which are less surely assigned, HSE06 gave a value for 7, and was 0.54 eV off on average (8% of the insulator's calculated gap), mostly too low. That missed our marks, but beat predicting no change between like cases. Against 36 measured valence offsets at insulators, HSE06 was 0.73 eV off on average (36% of their size), mostly too low. That missed our marks, but beat predicting no change between like cases. HSE06's isotropic hyperfine couplings were a median of 22% from 9 measured ones. That missed our marks, but beat predicting no change between like cases."], "members": [{"member": "a dangling bond on Ge, backed by three Ge, 0.4 Å into the Ge from interface 1, the upper (001) face of Ge under HfO₂ (at H94)", "note": "In r²SCAN charge +1 lies 1.03 eV lower, by its relaxation alone, once the defect has moved to a site nearby, which isn't counted here. In charge −1 the atoms ended in different forms in HSE06 and r²SCAN, so part of their difference is one of structure.", "HSE06": 0.59, "HISS": 0.98, "r²SCAN": 0.41}, {"member": "a dangling bond on Ge, backed by three Ge, 0.6 Å into the Ge from interface 2, the lower (001) face of Ge under HfO₂ (at H107)", "HSE06": 0.8, "HISS": 1.19, "r²SCAN": 0.56}, {"member": "a dangling bond on Ge, backed by two Ge and one O, 0.3 Å into the Ge from interface 2, the lower (001) face of Ge under HfO₂ (at H105)", "HSE06": 0.79, "HISS": 1.18, "r²SCAN": 0.56}], "agreement": {"margin": 0.05, "all methods": {"on_each_member's_sign": {"agree": 3, "disagree": 0}, "on_each_pair's_order": {"agree": 2, "disagree": 0, "too_close_to_tell": 1}}, "HISS against HSE06": {"on_each_member's_sign": {"agree": 3, "disagree": 0}, "on_each_pair's_order": {"agree": 2, "disagree": 0, "too_close_to_tell": 1}, "mean_difference": 0.39, "mean_absolute_difference_as_percent_of_the_mean_size": 53.7, "mean_absolute_difference_in_changes_between_members_as_percent_of_their_mean_size": 0.0}, "r²SCAN against HSE06": {"on_each_member's_sign": {"agree": 3, "disagree": 0}, "on_each_pair's_order": {"agree": 2, "disagree": 0, "too_close_to_tell": 1}, "mean_difference": -0.217, "mean_absolute_difference_as_percent_of_the_mean_size": 29.8, "mean_absolute_difference_in_changes_between_members_as_percent_of_their_mean_size": 28.6}}}]}